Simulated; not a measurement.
{"formula": "NiMoO(PO4)2", "space_group": "Pnma", "property": "orbital make-up of the electronic states", "method": {"name": "r²SCAN+U (U = 2.4 eV on Ni and 2.7 eV on Mo), with Löwdin's projections of the states", "program": "our DFT code", "known_error": "In our tests on eleven compounds of Cr to Ni, VASP's U, which acts on other orbitals than our DFT code's, gave the d states 1 to 9 points more of the valence edge, in one made the lowest empty state another band's, and moved the d states' centre up by up to 0.4 eV and the anion's p down by up to 0.6 in the five where those were compared, while another choice of orbitals often changes a share by 10 to 60% of itself."}, "notes": ["Our DFT code projects the states on free atoms' orbitals, made orthogonal by Löwdin's method, and our own script averages over energy, so counts and shares are approximate.", "A shell's centre is the mean energy of the middle 80% of its filled states, over all its element's atoms, and its marks are the means around their 10% and 90% points. Its count includes its share of the bonds, so a formally empty shell has one too.", "What a shell has below the lowest energy that is counted, as in the 2s bands of N, O and F, is left out, so its count can be short.", "Energies are from the valence-band top, and states are counted down to −12 eV. A shell may have gaps between its marks, so its centre is a mean and needn't be a level. Weight in a distant band can pull a mark far out, and the centre too.", "The U lowers the filled states of the shell that it acts on and raises the empty ones, so these figures depend on its size.", "The shares of the highest filled and the lowest empty state are means over any states that are degenerate with them. Those within 0.3 eV can differ, since a flatter band nearby can outweigh that state.", "The rest of the states lies in shells that aren't named, such as most elements' outer s, or in no orbital, as between the atoms. Most metals' empty p shells aren't projected on, so their neighbours' counts and shares take in part of that weight.", "The remaining notes are on the crystal's structure and ground state.", "In our tests on oxides of divalent Mn or Ni, the gap in r²SCAN with a U was mostly too narrow, by up to 1.8 eV.", "r²SCAN+U can choose the wrong magnetic order, or give one to a crystal that really has none."], "caution": "The crystal's structure or ground state is in some doubt; see the notes after the results.", "structure": {"cell": {"a": 13.839, "b": 6.343, "c": 7.721}, "sites": [["Ni", "4a", 0, 0, 0], ["Mo", "4c", 0.1291, 0.25, 0.3582], ["P", "4c", 0.3232, 0.25, 0.3691], ["P", "4c", 0.439, 0.25, 0.8444], ["O", "4c", 0.0255, 0.25, 0.5321], ["O", "4c", 0.0644, 0.25, 0.1632], ["O", "4c", 0.2411, 0.25, 0.5145], ["O", "4c", 0.2452, 0.25, 0.2157], ["O", "4c", 0.4692, 0.25, 0.6562], ["O", "8d", 0.1234, 0.555, 0.3824], ["O", "8d", 0.1201, 0.5486, 0.8684]], "relaxed_in": "r²SCAN+U (U = 2.4 eV on Ni and 2.7 eV on Mo)", "starting_structure": "a calculated one from the Materials Project"}, "values": {"filled_shells": {"Ni 3d": {"electrons_per_atom": 8.2, "centre_eV": -2.75, "lower_mark_eV": -5.4, "upper_mark_eV": -1.0}, "Mo 4d": {"electrons_per_atom": 3.3, "centre_eV": -5.46, "lower_mark_eV": -8.4, "upper_mark_eV": -2.6}, "P 3p": {"electrons_per_atom": 1.0, "centre_eV": -5.8, "lower_mark_eV": -7.9, "upper_mark_eV": -2.6}, "O 2p": {"electrons_per_atom": 4.9, "centre_eV": -3.69, "lower_mark_eV": -7.3, "upper_mark_eV": -1.2}}, "shares_within_0.3_eV_of_the_valence_band_top_percent": {"O 2p": 74, "Ni 3d": 20, "Mo 4d": 3, "P 3p": 1, "the rest": 2}, "shares_within_0.3_eV_of_the_conduction_band_bottom_percent": {"Mo 4d": 62, "O 2p": 30, "P 3p": 3, "the rest": 4}, "shares_of_the_highest_filled_state_percent": {"O 2p": 74, "Ni 3d": 19, "Mo 4d": 4, "P 3p": 1, "the rest": 2}, "shares_of_the_lowest_empty_state_percent": {"Mo 4d": 62, "O 2p": 29, "P 3p": 4, "the rest": 5}, "other_spins_edge_below_the_valence_band_top_eV": 0.2, "other_spins_edge_above_the_conduction_band_bottom_eV": 0.1, "top_and_bottom_have_opposite_spins": false}, "ground_state": {"method": "r²SCAN+U", "program": "our DFT code", "energy_above_hull_meV_per_atom": 66, "magnetic_order": "ferromagnetic", "kind_of_order_is_decided_in_this_method": false}, "notes_on_the_results": {"notes": ["The remaining notes are on the crystal's structure and ground state.", "The magnetic order is undecided, since the lowest states are too close to rank with confidence."]}, "run_times": {"this_property": ["Our DFT code, r²SCAN+U single point with density of states (52 atoms, 48 k-points, 252-point k-mesh for the density of states, spin-polarised): 6.8 min on 16 vCPUs (AMD EPYC)."]}}